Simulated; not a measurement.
{"formula": "Mn2As", "space_group": "P4/nmm", "property": "surface energy and work function", "of": {"face": "(0 0 1)", "termination": "Mn, with As at 0.38 Å beneath it as cut"}, "method": {"name": "r²SCAN on a slab", "program": "dft", "known_error": "In our r²SCAN tests on four faces of Fe and Ni, work functions were 0.25 to 1.0 eV too low, and Fe's mean surface energy matched measurement; other magnets' are untested."}, "notes": ["The slab was started in the crystal's magnetic order, and no other was tried at the face.", "The surface stress is rough: in our test on one face of a metal, it went from 0.8 to 1.9 N/m with the mesh and the thickness.", "The moments are sizes, for each element's outermost atoms, however deep those lie. Each is within a sphere whose radius is about 0.4 of its atom's shortest bond, so a change in that bond at the face changes the value by that alone.", "The cut breaks 13.4 Mn–As (2.54 Å) bonds per nm², for the two new faces together.", "The slab is bare and stoichiometric. A learned potential (PET-OMat) chose its cut and starting positions, from which r²SCAN relaxed it. A reconstruction may have been missed, and no other thickness was tried.", "The remaining notes are on the crystal's structure and ground state.", "r²SCAN can give a metal moments that are too large, or that the real one lacks, and can choose the wrong order.", "r²SCAN's large moments on Mn made several metals' volumes over 5% too large in our tests."], "caution": "The crystal's structure or ground state is in some doubt; see the notes after the results.", "values": {"surface_energy_J_per_m2": 0.76, "work_function_eV": 3.63, "tensile_surface_stress_averaged_over_directions_N_per_m": 1.4, "outer_atoms_move_out_from_slab_middle_A": {"Mn": -0.17}, "moment_within_spheres_of_topmost_atoms_μB": {"Mn": 4.18}, "their_moment_within_spheres_in_the_crystal_μB": {"Mn": 3.99}}, "structure": {"origin_choice": 2, "cell": {"a": 3.868, "c": 6.292}, "sites": [["Mn", "2a", 0.75, 0.25, 0], ["Mn", "2c", 0.25, 0.25, 0.328], ["As", "2c", 0.25, 0.25, 0.7322]], "relaxed_in": "r²SCAN", "starting_structure": "a measured one from the Crystallography Open Database", "slab": {"atoms": 12, "thickness_A": 12.6, "surface_cell": {"a": 3.87, "b": 3.87, "gamma": 90.0}}}, "ground_state": {"method": "r²SCAN", "program": "dft", "energy_above_hull_meV_per_atom": 0, "magnetic_order": "antiferromagnetic", "kind_of_order_is_decided_in_this_method": false}, "notes_on_the_results": {"notes": ["The remaining notes are on the crystal's structure and ground state.", "Its volume ends 6% larger than in the measured structure from which it began, which is beyond the usual error.", "The magnetic order is undecided, since the lowest states are too close to rank with confidence."]}, "run_times": {"this_property": ["The learned potential PET-OMat, first guess at the structure, which DFT may not use (12 atoms): 10 s on 4 vCPUs (AMD EPYC).", "The learned potential PET-OMat, screening and relaxations of candidate slabs, 3 runs (at most 96 atoms): from 37 s (1 face) to 3.6 min (12 faces) on 16 vCPUs, summing to 5.1 min.", "r²SCAN relaxation in a fixed cell, 4 runs (spin-polarised, cell with vacuum): from 12 s (12 atoms, 100 k-points, 4 steps) to 2.6 min (48 atoms, 30 k-points, 6 steps) on 16 vCPUs (AMD EPYC), summing to 5.1 min.", "r²SCAN single point, 7 runs (spin-polarised): from 22 s (12 atoms, 196 k-points, cell with vacuum) to 2.4 min (48 atoms, 56 k-points, cell with vacuum) on 16 vCPUs (AMD EPYC), summing to 7.9 min.", "Together these used 4.8 vCPU-hours.", "These runs were for 4 cuts of its faces together."]}}